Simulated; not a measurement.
{"formula": "Na3Np4O12", "space_group": "R-3", "property": "electric field gradients and quadrupole couplings", "method": {"name": "r²SCAN+U (U = 1 eV on Np)", "program": "dft", "known_error": "In our tests on 74 crystals, none a known magnet or with a U, 83 quadrupole couplings lay typically 10% from the measured ones, but small ones can be far off, and in four salts with nearly degenerate d orbitals Fe's Mössbauer splittings were mostly 1.6 to 3 times too large."}, "notes": ["The gradients are for atoms at rest. Vzz is the tensor's principal value of largest size. A coupling is the size of eQVzz/h, for the isotope's tabulated quadrupole moment Q (Stone, IAEA, INDC(NDS)-0833, 2021). A site's number counts its element's sites in the structure's order.", "Spin–orbit coupling is left out, which can move the gradients at and beside Np. In our tests it moved some heavy elements' by next to nothing, and Bi's in Bi₂Se₃ by over half.", "The remaining notes are on the crystal's structure and ground state.", "The ground state's moments on neptunium are the spins alone, without the orbital moments that spin–orbit coupling brings. The real moments on neptunium, and their order, may be quite different, or they may vanish.", "With spin–orbit coupling a gap in r²SCAN+U is usually too narrow, so it needn't be nearer the real one than the gap without.", "r²SCAN+U can choose the wrong magnetic order, or give one to a crystal that really has none.", "With a U, an order of the f orbitals can distort a crystal far more than it really does."], "caution": "The crystal's structure or ground state is in some doubt; see the notes after the results.", "values": {"sites": {"Na": {"Vzz_1e21_V_per_m2": 1.92, "asymmetry": 0.4, "Vzz_axis": "at 89° to its shortest bond (to O)", "isotope": "23Na", "quadrupole_coupling_size_MHz": 4.84, "highest_NQR_line_MHz": 2.48}, "Np1": {"Vzz_1e21_V_per_m2": null}, "Np2": {"Vzz_1e21_V_per_m2": null}, "O1": {"Vzz_1e21_V_per_m2": 3.51, "asymmetry": 0.49, "isotope": "17O", "quadrupole_coupling_size_MHz": 2.18, "highest_NQR_line_MHz": 0.626}, "O2": {"Vzz_1e21_V_per_m2": 3.16, "asymmetry": 0.58, "isotope": "17O", "quadrupole_coupling_size_MHz": 1.95, "highest_NQR_line_MHz": 0.554}}}, "structure": {"cell": {"a": 11.71, "c": 7.131}, "sites": [["Na", "9d", 0.5, 0, 0.5], ["Np", "3a", 0, 0, 0], ["Np", "9e", 0.5, 0, 0], ["O", "18f", 0.0324, 0.1605, 0.1619], ["O", "18f", 0.0445, 0.2792, 0.5458]], "relaxed_in": "r²SCAN+U (U = 1 eV on Np)", "starting_structure": "a calculated one from the Alexandria database"}, "ground_state": {"method": "r²SCAN+U", "program": "dft", "energy_above_hull_meV_per_atom": 58, "magnetic_order": "antiferromagnetic"}, "notes_on_the_results": {"notes": ["In 10²¹ V/m², Vzz comes out as +12.4 (asymmetry 0.00) at Np1 and −21.7 (asymmetry 0.47) at Np2. That isn't given as a value, since the f shell may be partly filled, and this calculation can't be relied on for which of its orbitals are filled.", "The gradients are those of the magnetic state, whose order, uneven filling of the orbitals or slight distortion can give a site a gradient or an asymmetry that the structure's symmetry forbids. Where it makes a site's atoms differ, the largest is given. Vzz runs from +3.05 to +3.16 at O2. An NQR line leaves out the hyperfine field of that order, which would split it.", "The remaining notes are on the crystal's structure and ground state.", "The crystal's relaxation began in space group Im-3 with 19 atoms in the primitive cell, and didn't keep that symmetry.", "The electrons with a U may settle in several states, and this is the lowest that a search found in this cell.", "The ground state's band edges weren't searched for again with spin–orbit coupling, so its gap with that may be too wide."]}, "run_times": {"this_property": ["r²SCAN+U single point with electric field gradients (76 atoms, 50 k-points, spin-polarised): 6.5 min on 16 vCPUs (Intel Xeon)."]}}